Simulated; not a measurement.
{"formula": "RbI", "space_group": "Fm-3m", "property": "sound speeds, the Debye temperature, and rough estimates of the thermal conductivity", "method": {"name": "Christoffel's equation for sound, starting from the crystal as relaxed in revTPSS", "program": "VASP 6.6.1", "run_in": "revTPSS", "by_quantity": ["Debye temperature, longitudinal speed of sound, transverse speed of sound: revTPSS, from the elastic constants"], "in_general": "The elastic constants, from strained cells in the ground state's own method, give the speeds and the Debye temperature. Cahill's model gives the conductivity of a glass, and Slack's formula a rough one for the crystal, with no scattering calculated and the anharmonicity guessed from Poisson's ratio. In our test on 51 measured crystals, with r²SCAN's elastic constants, Slack's was typically off by a factor of 2.6, either way. The ground state's own program gives the stresses. Our own scripts fit the elastic constants to them, and apply the published formulas."}, "values": {"longitudinal_sound_speed_of_a_polycrystal_in_km/s": 2.13, "shear_sound_speed_of_a_polycrystal_in_km/s": 1.19, "Debye_mean_of_the_sound_speeds_in_km/s": 1.27, "highest_sound_speed_in_any_direction_in_km/s": 2.53, "lowest_sound_speed_in_any_direction_in_km/s": 0.93, "acoustic_impedance_of_a_polycrystal_in_MRayl": 7.2, "Debye_temperature_from_the_elastic_constants_in_K": 101, "least_lattice_thermal_conductivity_at_300_K_by_Cahill's_model_in_W/(m_K)": 0.18, "lattice_thermal_conductivity_at_300_K_by_Slack's_formula_in_W/(m_K)": 1.0}, "structure": {"cell": {"a": 7.478}, "sites": [["Rb", "4a", 0, 0, 0], ["I", "4b", 0.5, 0.5, 0.5]], "relaxed_in": "revTPSS", "starting_structure": "a measured one from the Crystallography Open Database"}, "notes_on_the_results": {"notes": ["Sound, from the elastic constants by VASP's revTPSS: in a polycrystal 2.13 km/s lengthwise and 1.19 in shear, from a bulk modulus of 9.0 GPa, a shear modulus of 4.8 GPa and a density of 3.37 g/cm³. Its acoustic impedance is 7.2 MRayl.", "The three waves' speeds in km/s are 2.53, 0.93 and 0.93 along a. Over all directions they range from 0.93 to 2.53.", "Debye temperature: 101 K, from a mean speed of 1.27 km/s, which is over the single crystal's directions and weights the slowest waves most.", "Cahill's model gives 0.18 W/(m K) at 300 K for the conductivity that its lattice would have as a glass, which is roughly the least that it could have.", "Slack's formula gives 1 W/(m K) at 300 K, for 2 atoms in the primitive cell and a Grüneisen parameter of 1.63, which is only guessed from Poisson's ratio, 0.28. No scattering of phonons was calculated."]}, "run_times": {"this_calculation": ["The learned potential PET-OMat, finite-difference Hessian to precondition DFT's relaxation, 2 runs (2 atoms): 1 s each on 4 vCPUs (AMD EPYC).", "VASP, revTPSS relaxation in a fixed cell for the elastic constants, 2 runs (2 atoms, 6×6×6 k-mesh, 1 step): 64 to 65 s each on 4 vCPUs (AMD EPYC).", "Together these used 8.7 vCPU-minutes."]}}